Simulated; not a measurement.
{"material": "HfO2 with Cr on 18.8% of the cation sites and compensating vacancies on 4.69% of the O sites, stress-free", "wanted": "its permittivity, stiffness and piezoelectric constants", "series": ["HfO2 with 6 X on cation sites and 3 anion vacancies, in a cell of 32 formula units, stress-free: the element X changes", "Fluorite oxides with 6 Cr on cation sites and 3 anion vacancies, in a cell of 32 formula units, stress-free: the host changes", "HfO2 with 2n Cr on cation sites and n anion vacancies, in a cell of 32 formula units, stress-free: the number n changes"], "method": "Plane-wave PAW DFT in our DFT code, at 0 K, in a neutral periodic cell of 32 formula units, Hf26Cr6O61, with a smooth cutoff centred at 570 eV (510 in HSE06). Structures were searched with the learned potential PET-MAD, and relaxed on the forces of r²SCAN+rVV10. The cations are in one fixed quasi-random arrangement. Vacancies and guest anions are on the lowest sites that a search of each stress-free phase found. The search for the tetragonal phase leans against forms in which Hf and Zr lose their eighth bond, so such a form can lie lower. The cell's edges are relaxed and its angles held, but for the monoclinic one. The moments of Cr start high and parallel, and there is no Hubbard U. Values in r²SCAN, PBEsol, LDA and HSE06 are each relaxed again in that functional, on its own lattice. Gaps are between the last filled and the first empty level on four k-points that include Γ, after a search for lower electronic states. Optical permittivities and Born charges are by perturbation theory, on k-points that our DFT code refines. The ions' harmonic response, the stiffness and the Berry phases are by finite differences on the k-point (¼, ¼, ¼), and in HSE06 on those four points.", "definitions": "Permittivities are relative and at fixed strain, stiffnesses are at fixed field, and piezoelectric constants are the proper ones. All are those of one domain, with no part from moving walls, hopping defects or a change of phase. Axes 1, 2 and 3 are x, y and z, which lie along or near each cell's a, b and c. In the polar phase a is the long axis, and c points along the polarisation as counted from the fluorite structure. The tetragonal phase has a cell like the fluorite's, and its fourfold axis is that of its largest shift, which is usually a. d33f is along c, with the plane across it clamped. A mean is a third of the trace. The effective polar frequency is that at which one vibration with all the Born charges' strength would give the ions' part of the permittivity. The shifts are means along axis 3, for a field or a strain along it, and linearity is tested only there. Coordinations are Hoppe's effective ones.", "known_errors": ["Mean errors of r²SCAN+rVV10 against measurements at room temperature, with marks that were set beforehand: monoclinic and polar fluorites' static permittivity, 17% on 4 values (mark 25%); bulk yttria-stabilised zirconia's static permittivity, 21% on 4 values (mark 20%) and 44% on 1 change with doping, which misses; doped tetragonal and cubic films' static permittivity, 41% on 6 values (mark 25%), which misses; yttria-stabilised zirconia's optical permittivity, 9% on 1 value (mark 10%).", "For HfO2 and its alloys alone, the sizes were off by these amounts: static permittivity −31 to +145% (8 values).", "For ZrO2 and its alloys alone, the sizes were off by these amounts: static permittivity −11 to +27% (6 values); optical permittivity +9% (1 value).", "Laboratories differ by up to about half on these permittivities. Stiffnesses, piezoelectric constants, strained films and uncompensated vacancies weren't checked against measurements.", "Against denser k-meshes, in one or two doped cells, the semilocal permittivities, stiffnesses and e33 moved by 0.2% at most, and the shears' e by under 2%, but the one k-point splits tetragonal HfO2's two equal principal values by up to 6%.", "In 16 polar cells VASP, along our DFT code's patterns of shifts, differed on average by 2.9% in the ions' part of ε33, 3.7% in e33 and 0.6% in C33.", "In 3 doped hafnias, the standard deviation between two or three quasi-random arrangements was 0 to 2% in the monoclinic phase's mean static permittivity, 1 to 5% in the polar one's, 18 to 39% in the tetragonal one's and 7 to 43% in e33.", "In 5 doped zirconias, the standard deviation between two or three quasi-random arrangements was 0 to 1% in the monoclinic phase's mean static permittivity, 1 to 10% in the polar one's, 2 to 7% in the tetragonal one's and 3 to 32% in e33."], "doubts": ["Some of these results are doubtful; see the notes after them."], "phases": {"polar orthorhombic (Pca2₁)": {"mean_static_permittivity": {"r²SCAN+rVV10": 21.6, "r²SCAN": 22.3, "PBEsol": 22.4, "LDA": 21.5, "HSE06": 20.9}, "static_permittivity_11_22_33": {"r²SCAN+rVV10": [19.7, 21.6, 23.6], "r²SCAN": [19.9, 22.7, 24.5], "PBEsol": [20.2, 23.4, 23.7], "LDA": [19.7, 22.6, 22.1], "HSE06": [18.6, 20.7, 23.3]}, "mean_optical_permittivity": {"r²SCAN+rVV10": 4.86, "r²SCAN": 4.83, "PBEsol": 5.47, "LDA": 5.6, "HSE06": 4.43}, "e33_C_per_m2": {"r²SCAN+rVV10": -1.64, "r²SCAN": -1.72, "PBEsol": -1.52, "LDA": -1.46, "HSE06": -1.89}, "e31_C_per_m2": {"r²SCAN+rVV10": -0.9, "r²SCAN": -1.28, "PBEsol": -0.73, "LDA": -0.46, "HSE06": -1.46}, "e32_C_per_m2": {"r²SCAN+rVV10": -1.15, "r²SCAN": -1.24, "PBEsol": -0.92, "LDA": -0.89, "HSE06": -1.0}, "e15_C_per_m2": {"r²SCAN+rVV10": -0.37, "r²SCAN": -0.3, "PBEsol": -0.24, "LDA": -0.28, "HSE06": -0.31}, "e24_C_per_m2": {"r²SCAN+rVV10": 0.46, "r²SCAN": 0.36, "PBEsol": 0.46, "LDA": 0.5, "HSE06": 0.31}, "d33_pm_per_V": {"r²SCAN+rVV10": -4.4, "r²SCAN": -5.5, "PBEsol": -4.5, "LDA": -4.5, "HSE06": -7.4}, "d31_pm_per_V": {"r²SCAN+rVV10": -0.1, "r²SCAN": -2.6, "PBEsol": -0.9, "LDA": 0.1, "HSE06": -5.3}, "d32_pm_per_V": {"r²SCAN+rVV10": -2.4, "r²SCAN": -2.8, "PBEsol": -1.6, "LDA": -2.2, "HSE06": -2.5}, "d15_pm_per_V": {"r²SCAN+rVV10": -10.0, "r²SCAN": -8.9, "PBEsol": -6.0, "LDA": -8.8, "HSE06": -11.9}, "d24_pm_per_V": {"r²SCAN+rVV10": 4.0, "r²SCAN": 1.4, "PBEsol": 5.8, "LDA": 4.7, "HSE06": 2.1}, "d33f_pm_per_V": {"r²SCAN+rVV10": -5.11, "r²SCAN": -6.63, "PBEsol": -5.17, "LDA": -4.76, "HSE06": -7.71}, "C11_C22_C33_GPa": {"r²SCAN+rVV10": [293, 373, 356], "r²SCAN": [271, 363, 346], "PBEsol": [277, 337, 322], "LDA": [307, 343, 340], "HSE06": [248, 353, 324]}, "C23_C13_C12_GPa": {"r²SCAN+rVV10": [120, 93, 132], "r²SCAN": [113, 77, 118], "PBEsol": [102, 83, 114], "LDA": [103, 96, 118], "HSE06": [98, 53, 105]}, "C44_C55_C66_GPa": {"r²SCAN+rVV10": [85, 51, 85], "r²SCAN": [82, 47, 86], "PBEsol": [77, 49, 86], "LDA": [83, 52, 88], "HSE06": [82, 41, 79]}, "Hill_bulk_and_shear_moduli_GPa": {"r²SCAN+rVV10": [188, 83], "r²SCAN": [171, 80], "PBEsol": [162, 79], "LDA": [167, 82], "HSE06": [141, 72]}, "gap_eV": {"r²SCAN+rVV10": 2.02, "r²SCAN": 2.06, "PBEsol": 0.88, "LDA": 0.69, "HSE06": 3.9}, "lattice_constants_A": {"r²SCAN+rVV10": [5.176, 4.998, 5.021], "r²SCAN": [5.199, 5.009, 5.038], "PBEsol": [5.169, 5.002, 5.022], "LDA": [5.112, 4.959, 4.975], "HSE06": [5.201, 5.016, 5.046]}, "what_explains_them_in_r²SCAN+rVV10": {"volume_per_cation_site_A3": 32.47, "density_g_per_cm3": 9.475, "by_element": {"Cr": {"coordination": 5.2, "bond_A": 1.986, "bader_charge_e": 1.87, "mean_born_charge_e": 3.35, "shift_against_O_pm_per_MV_per_cm": 0.56, "shift_against_O_pm_per_percent_of_strain": -1.36}, "Hf": {"coordination": 6.5, "bond_A": 2.115, "bader_charge_e": 2.72, "mean_born_charge_e": 5.16, "shift_against_O_pm_per_MV_per_cm": 0.85, "shift_against_O_pm_per_percent_of_strain": -1.08}, "O": {"coordination": 3.3, "bond_A": 2.094, "bader_charge_e": -1.34, "mean_born_charge_e": -2.53}}, "largest_shear_stress_that_the_held_shape_leaves_GPa": 2.2, "anions'_mean_polar_shift_A": 0.205, "moment_muB": 18.0, "vacancies'_and_guest_anions'_sites": [{"what": "anion vacancy", "bonded_sites": ["Cr", "Hf", "Hf", "Hf"], "nearest_dopant_A": 2.1, "nearest_vacancy_A": 6.2}, {"what": "anion vacancy", "bonded_sites": ["Cr", "Cr", "Hf"], "nearest_dopant_A": 2.0, "nearest_vacancy_A": 3.1}, {"what": "anion vacancy", "bonded_sites": ["Cr", "Cr", "Hf", "Hf"], "nearest_dopant_A": 2.1, "nearest_vacancy_A": 3.1}], "effective_polar_frequency_per_cm": 299, "ions'_part_of_the_permittivity_33": {"linear": 18.7, "between fields of ±1 MV/cm": 18.8}, "with_the_ions_clamped": {"e33_C_per_m2": 0.52, "C33_GPa": 441}, "ions'_part_of_e33_C_per_m2": {"linear": -2.15, "between strains of ±0.5%": -2.16}}}, "tetragonal (P4₂/nmc)": {"mean_static_permittivity": {"r²SCAN+rVV10": 23.7, "r²SCAN": 24.1, "PBEsol": 29.3, "LDA": 30.3, "HSE06": 22.8}, "static_permittivity's_principal_values": {"r²SCAN+rVV10": [18.8, 25.0, 27.2], "r²SCAN": [18.8, 26.1, 27.5], "PBEsol": [19.5, 27.8, 40.5], "LDA": [19.1, 30.6, 41.1], "HSE06": [18.1, 24.8, 25.7]}, "mean_optical_permittivity": {"r²SCAN+rVV10": 4.9, "r²SCAN": 4.86, "PBEsol": 5.53, "LDA": 5.64, "HSE06": 4.48}, "Hill_bulk_and_shear_moduli_GPa": {"r²SCAN+rVV10": [196, 82]}, "gap_eV": {"r²SCAN+rVV10": 2.01, "r²SCAN": 1.94, "PBEsol": 0.98, "LDA": 0.83, "HSE06": 3.84}, "lattice_constants_A": {"r²SCAN+rVV10": [5.086, 5.023, 5.017], "r²SCAN": [5.108, 5.038, 5.032], "PBEsol": [5.087, 5.023, 5.011], "LDA": [5.032, 4.976, 4.967], "HSE06": [5.107, 5.04, 5.034]}, "share_of_Hf_and_Zr_with_eight_bonds_of_those_that_vacancies_allow": {"r²SCAN+rVV10": 0.55, "r²SCAN": 0.49, "PBEsol": 0.62, "LDA": 0.62, "HSE06": 0.43}, "what_explains_them_in_r²SCAN+rVV10": {"volume_per_cation_site_A3": 32.04, "density_g_per_cm3": 9.602, "by_element": {"Cr": {"coordination": 5.4, "bond_A": 1.997, "bader_charge_e": 1.87, "mean_born_charge_e": 3.29, "shift_against_O_pm_per_MV_per_cm": 0.57}, "Hf": {"coordination": 6.6, "bond_A": 2.127, "bader_charge_e": 2.72, "mean_born_charge_e": 5.18, "shift_against_O_pm_per_MV_per_cm": 0.93}, "O": {"coordination": 3.3, "bond_A": 2.103, "bader_charge_e": -1.34, "mean_born_charge_e": -2.53}}, "largest_shear_stress_that_the_held_shape_leaves_GPa": 1.8, "anions'_mean_tetragonal_shift_along_a_b_c_A": [0.24, 0.03, 0.01], "moment_muB": 18.0, "vacancies'_and_guest_anions'_sites": [{"what": "anion vacancy", "bonded_sites": ["Cr", "Cr", "Cr", "Hf"], "nearest_dopant_A": 2.0, "nearest_vacancy_A": 3.2}, {"what": "anion vacancy", "bonded_sites": ["Cr", "Hf", "Hf", "Hf"], "nearest_dopant_A": 2.0, "nearest_vacancy_A": 3.2}, {"what": "anion vacancy", "bonded_sites": ["Cr", "Hf", "Hf", "Hf"], "nearest_dopant_A": 2.0, "nearest_vacancy_A": 5.2}], "effective_polar_frequency_per_cm": 282, "ions'_part_of_the_permittivity_33": {"linear": 21.9, "between fields of ±1 MV/cm": 22.0}}}, "monoclinic (P2₁/c)": {"mean_static_permittivity": {"r²SCAN+rVV10": 16.7, "r²SCAN": 17.2, "PBEsol": 18.2, "LDA": 17.6, "HSE06": 16.4}, "static_permittivity's_principal_values": {"r²SCAN+rVV10": [14.4, 17.5, 18.3], "r²SCAN": [14.9, 17.9, 18.7], "PBEsol": [15.5, 19.0, 20.0], "LDA": [14.8, 18.4, 19.5], "HSE06": [14.5, 17.0, 17.9]}, "mean_optical_permittivity": {"r²SCAN+rVV10": 4.7, "r²SCAN": 4.66, "PBEsol": 5.34, "LDA": 5.55, "HSE06": 4.29}, "Hill_bulk_and_shear_moduli_GPa": {"r²SCAN+rVV10": [188, 90]}, "gap_eV": {"r²SCAN+rVV10": 1.77, "r²SCAN": 1.78, "PBEsol": 0.78, "LDA": 0.56, "HSE06": 3.64}, "lattice_constants_A": {"r²SCAN+rVV10": [5.24, 5.073, 5.118], "r²SCAN": [5.266, 5.092, 5.123], "PBEsol": [5.243, 5.071, 5.115], "LDA": [5.189, 5.021, 5.077], "HSE06": [5.271, 5.102, 5.119]}, "what_explains_them_in_r²SCAN+rVV10": {"angles_deg": [90.0, 90.0, 98.7], "volume_per_cation_site_A3": 33.63, "density_g_per_cm3": 9.149, "by_element": {"Cr": {"coordination": 5.0, "bond_A": 1.976, "bader_charge_e": 1.85, "mean_born_charge_e": 3.22, "shift_against_O_pm_per_MV_per_cm": 0.42}, "Hf": {"coordination": 6.5, "bond_A": 2.112, "bader_charge_e": 2.71, "mean_born_charge_e": 5.15, "shift_against_O_pm_per_MV_per_cm": 0.51}, "O": {"coordination": 3.3, "bond_A": 2.087, "bader_charge_e": -1.34, "mean_born_charge_e": -2.51}}, "largest_shear_stress_that_the_held_shape_leaves_GPa": 0.9, "moment_muB": 18.0, "vacancies'_and_guest_anions'_sites": [{"what": "anion vacancy", "bonded_sites": ["Cr", "Cr", "Hf"], "nearest_dopant_A": 2.0, "nearest_vacancy_A": 2.8}, {"what": "anion vacancy", "bonded_sites": ["Cr", "Cr", "Hf"], "nearest_dopant_A": 2.1, "nearest_vacancy_A": 2.8}, {"what": "anion vacancy", "bonded_sites": ["Cr", "Cr", "Hf", "Hf"], "nearest_dopant_A": 2.1, "nearest_vacancy_A": 2.9}], "effective_polar_frequency_per_cm": 349, "ions'_part_of_the_permittivity_33": {"linear": 12.9, "between fields of ±1 MV/cm": 12.9}}}}, "changes": {"from": "HfO2, stress-free", "the polar phase's mean static permittivity": {"r²SCAN+rVV10": 0.7, "r²SCAN": 0.7, "PBEsol": 0.1, "LDA": 0.4, "HSE06": 0.1, "methods_agree_on_the_sign": "too close to tell"}, "the polar phase's e33, in C/m²": {"r²SCAN+rVV10": -0.24, "r²SCAN": -0.45, "PBEsol": -0.18, "LDA": 0.01, "HSE06": -0.59, "methods_agree_on_the_sign": "too close to tell"}, "the polar phase's d33 with its plane clamped, in pm/V": {"r²SCAN+rVV10": -1.69, "r²SCAN": -3.53, "PBEsol": -1.75, "LDA": -1.12, "HSE06": -4.6, "methods_agree_on_the_sign": "yes"}, "the tetragonal phase's mean static permittivity": {"r²SCAN+rVV10": -55.9, "r²SCAN": -98.0, "PBEsol": -56.1, "LDA": -25.9, "HSE06": -58.5, "methods_agree_on_the_sign": "yes"}, "the monoclinic phase's mean static permittivity": {"r²SCAN+rVV10": -0.6, "r²SCAN": -0.4, "PBEsol": 0.0, "LDA": 0.1, "HSE06": -0.6, "methods_agree_on_the_sign": "too close to tell"}}, "r²SCAN+rVV10_structure_of_the_polar_phase": {"cell_A": [[10.351, 0.0, 0.0], [0.0, 9.995, 0.0], [0.0, 0.0, 10.042]], "fractional_positions": {"Cr": "0.9866 0.0060 0.9846; 0.7695 0.5032 0.7308; 0.5433 0.7668 0.7091; 0.4886 0.5074 0.4925; 0.5257 0.2472 0.2481; 0.2203 0.5085 0.7366", "Hf": "0.9770 0.9952 0.4958; 0.0191 0.7629 0.7659; 0.0285 0.7517 0.2653; 0.9777 0.4921 0.0002; 0.9886 0.4845 0.5048; 0.0150 0.2595 0.7543; 0.0104 0.2548 0.2438; 0.7671 0.9918 0.7556; 0.7486 0.0106 0.2432; 0.7211 0.7314 0.9716; 0.7416 0.7570 0.4866; 0.7625 0.4868 0.2618; 0.7378 0.2580 0.0063; 0.7237 0.2729 0.5128; 0.4886 0.9822 0.9989; 0.4875 0.0011 0.5006; 0.5197 0.7546 0.2526; 0.4777 0.4756 0.0207; 0.5198 0.2661 0.7644; 0.2690 0.9899 0.7626; 0.2688 0.9893 0.2524; 0.2319 0.7617 0.0120; 0.2521 0.7519 0.5203; 0.2678 0.4824 0.2634; 0.2334 0.2565 0.9964; 0.2305 0.2408 0.4876", "O": "0.8688 0.8585 0.8971; 0.8914 0.8517 0.6229; 0.8649 0.8566 0.3442; 0.9096 0.6021 0.8322; 0.8203 0.5925 0.5711; 0.9307 0.5917 0.3383; 0.8131 0.5950 0.0823; 0.8684 0.3478 0.8829; 0.8812 0.3630 0.6332; 0.8668 0.3505 0.3822; 0.8782 0.3594 0.1305; 0.9341 0.0863 0.8199; 0.8110 0.0934 0.5764; 0.9216 0.0926 0.3224; 0.8301 0.0825 0.0712; 0.6129 0.8888 0.8610; 0.6439 0.8958 0.6149; 0.6138 0.9028 0.3663; 0.6535 0.8732 0.1145; 0.6545 0.6415 0.8025; 0.5698 0.6726 0.5436; 0.6860 0.6629 0.3132; 0.5580 0.6498 0.0661; 0.6094 0.3831 0.9001; 0.6210 0.4066 0.6428; 0.6197 0.4108 0.3919; 0.6282 0.3826 0.1419; 0.6785 0.1555 0.8323; 0.5620 0.1686 0.5875; 0.6721 0.1670 0.3392; 0.5842 0.1329 0.1038; 0.3607 0.8587 0.8881; 0.3974 0.8655 0.6333; 0.3683 0.8555 0.3831; 0.3879 0.8565 0.1335; 0.3406 0.5884 0.6059; 0.4307 0.5902 0.3262; 0.3143 0.5884 0.0833; 0.3644 0.3932 0.8546; 0.3632 0.3713 0.4193; 0.3824 0.3418 0.1408; 0.4291 0.1046 0.8428; 0.3220 0.0990 0.5885; 0.4210 0.1060 0.3351; 0.3172 0.0881 0.0747; 0.1156 0.9035 0.8864; 0.1450 0.8801 0.6385; 0.1198 0.8891 0.3915; 0.1221 0.8954 0.1384; 0.1841 0.6640 0.8424; 0.0902 0.6277 0.6120; 0.1812 0.6490 0.3463; 0.0592 0.6620 0.0840; 0.1088 0.4060 0.8673; 0.1482 0.3741 0.6205; 0.1117 0.3869 0.3704; 0.1335 0.3940 0.1226; 0.1838 0.1647 0.8214; 0.0623 0.1517 0.5730; 0.1711 0.1514 0.3173; 0.0666 0.1638 0.0598"}}, "notes_on_the_results": {"doubts": ["The polar phase's softest strain has a modulus of 41 GPa in r²SCAN+rVV10, 37 GPa in r²SCAN, 40 GPa in PBEsol, 39 GPa in LDA and 23 GPa in HSE06, so the constants d that involve it are uncertain.", "In every method the tetragonal cell has distorted with the cell's own period, and only 43 to 62% of the Hf and Zr that could have eight bonds keep them. That can halve its permittivity.", "In LDA the monoclinic phase's gap is under 0.6 eV, where a functional's error in the gap can weigh heavily on the responses."]}, "run_times": ["one phase's search with PET-MAD, and its r²SCAN+rVV10 relaxations in our DFT code, 6 runs (93 atoms): 1,846 to 9,943 s each on 8 vCPUs (AMD EPYC).", "r²SCAN+rVV10 relaxations and responses to fields and strains, for 3 phases, in our DFT code (93 atoms): 619 s on one H200.", "the phases relaxed again in r²SCAN, in our DFT code, with steps from PET-MAD (93 atoms): 1,196 s on 8 vCPUs (AMD EPYC).", "r²SCAN relaxations and responses to fields and strains, for 3 phases, in our DFT code (93 atoms): 367 s on one H200.", "the phases relaxed again in PBEsol, in our DFT code, with steps from PET-MAD (93 atoms): 870 s on 8 vCPUs (AMD EPYC).", "PBEsol relaxations and responses to fields and strains, for 3 phases, in our DFT code (93 atoms): 211 s on one H200.", "the phases relaxed again in LDA, in our DFT code, with steps from PET-MAD (93 atoms): 860 s on 8 vCPUs (AMD EPYC).", "LDA relaxations and responses to fields and strains, for 3 phases, in our DFT code (93 atoms): 185 s on one H200.", "HSE06 relaxations and responses to fields and strains, for 3 phases, in our DFT code (93 atoms): 1,266 s on one H200."]}